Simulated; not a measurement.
{"formula": "K3Na8Fe(NO3)2(SO4)6·6H2O", "space_group": "R-3", "property": "electronic permittivity and Born charges", "method": {"name": "HSE06 perturbation theory, with the ions held, on the structure from r²SCAN+U+rVV10 (U = 2.5 eV on Fe), in its magnetic order", "program": "dft", "known_error": "In our tests of HSE06 on 15 magnetic insulators, beside four in which it gave no value or didn't finish, the electronic permittivity was typically 6% from the measured one, and no crystal's mean error was much over 10%, except in two compounds of Eu, whose values were 20 and 51% too high, but no tested crystal was molecular or hydrogen-bonded or was made of layers or chains."}, "notes": ["The indices and the reflectance, at normal incidence, hold well below the gap and above the vibrations, and the polarisability is by Clausius and Mossotti's relation. A single permittivity is a mean over directions, and the single index and the reflectance follow from the mean electronic permittivity. The principal indices are listed lowest first, and the birefringence is their spread.", "Tensors have x along a and y in the plane of a and b, and a Born tensor is that of the atom at its site's listed position, with a row for each direction of the field. An element's sites are numbered in the structure's order.", "The structure's stability wasn't tested in HSE06.", "The remaining notes are on the crystal's structure and ground state.", "In our tests on oxides, the gap in r²SCAN with a U missed measured ones by 0.5 eV on average, and was about as often too wide as too narrow.", "r²SCAN+U+rVV10 can choose the wrong magnetic order, or give one to a crystal that really has none."], "caution": "The crystal's structure or ground state is in some doubt; see the notes after the results.", "structure": {"cell": {"a": 10.745, "c": 24.734}, "sites": [["K", "9d", 0.5, 0, 0.5], ["Na", "6c", 0, 0, 0.3728], ["Na", "18f", 0.0251, 0.5031, 0.7423], ["Fe", "3b", 0, 0, 0.5], ["N", "6c", 0, 0, 0.0723], ["H", "18f", 0.0293, 0.7938, 0.693], ["H", "18f", 0.0612, 0.229, 0.6939], ["S", "18f", 0.0104, 0.498, 0.1109], ["O", "18f", 0.0045, 0.3924, 0.9193], ["O", "18f", 0.0281, 0.7439, 0.2522], ["O", "18f", 0.0554, 0.5251, 0.8354], ["O", "18f", 0.0465, 0.1631, 0.4496], ["O", "18f", 0.0638, 0.1348, 0.9279], ["O", "18f", 0.093, 0.8728, 0.6691]], "relaxed_in": "r²SCAN+U+rVV10 (U = 2.5 eV on Fe)", "starting_structure": "a measured one from the Crystallography Open Database"}, "values": {"electronic_permittivity": 2.2, "refractive_index": 1.48, "principal_refractive_indices": [1.452, 1.501, 1.501], "birefringence": 0.049, "reflectance_below_the_gap": 0.038, "electronic_polarisability_Å3_per_formula_unit": 56.4, "electronic_permittivity_tensor": [[2.25, 0, 0], [0, 2.25, 0], [0, 0, 2.11]], "born_charges_e": [{"site": "K", "mean": 1.19, "tensor": [[1.5, 0.01, 0.06], [0, 1.09, -0.06], [0.01, 0.09, 0.98]]}, {"site": "Na1", "mean": 1.04, "tensor": [[0.97, 0.01, 0], [-0.01, 0.97, 0], [0, 0, 1.19]]}, {"site": "Na2", "mean": 1.09, "tensor": [[1.11, 0.11, -0.08], [0.11, 1.04, -0.06], [0.01, 0, 1.11]]}, {"site": "Fe", "mean": 3.75, "tensor": [[3.94, 0.46, 0], [-0.46, 3.94, 0], [0, 0, 3.37]]}, {"site": "N", "mean": 1.89, "tensor": [[2.72, 0.03, 0], [-0.03, 2.72, 0], [0, 0, 0.25]]}, {"site": "H1", "mean": 0.6, "tensor": [[0.41, 0.2, -0.19], [0.13, 0.7, -0.39], [-0.13, -0.36, 0.69]]}, {"site": "H2", "mean": 0.62, "tensor": [[0.82, -0.04, -0.45], [-0.01, 0.35, 0.03], [-0.39, 0.04, 0.68]]}, {"site": "S", "mean": 3.47, "tensor": [[3.87, 0.05, 0.1], [0.47, 3.47, 0.1], [0.55, 0.15, 3.06]]}, {"site": "O1", "mean": -1.42, "tensor": [[-1.51, 0.45, -0.57], [0.26, -1.38, 0.28], [-0.5, 0.35, -1.36]]}, {"site": "O2", "mean": -1.45, "tensor": [[-1.84, -0.38, 0.66], [-0.3, -1.16, 0.17], [0.61, 0.2, -1.35]]}, {"site": "O3", "mean": -1.29, "tensor": [[-1.2, -0.05, 0.42], [-0.09, -1.04, 0.15], [0.27, 0.09, -1.63]]}, {"site": "O4", "mean": -1.74, "tensor": [[-0.96, -0.06, -0.07], [-0.15, -3.06, 0.64], [0.02, 0.74, -1.2]]}, {"site": "O5", "mean": -1.01, "tensor": [[-0.75, 0.01, 0], [0.04, -1.86, 0.08], [0, 0.02, -0.42]]}, {"site": "O6", "mean": -1.07, "tensor": [[-0.94, -0.17, -0.04], [-0.16, -1.14, 0.02], [-0.02, 0.02, -1.11]]}]}, "measured": ["Measured: refractive index 1.502 (ungemachite, at 589 nm, in the basal plane).", "Measured: refractive index 1.449 (ungemachite, at 589 nm, along c)."], "ground_state": {"method": "r²SCAN+U+rVV10", "program": "dft", "energy_above_hull_meV_per_atom": 0, "magnetic_order": "ferromagnetic", "kind_of_order_is_decided_in_this_method": false}, "notes_on_the_results": {"notes": ["The remaining notes are on the crystal's structure and ground state.", "The magnetic order is undecided, since the lowest states are too close to rank with confidence. The spins lie 10.3 Å or more apart and hardly couple, so they would be paramagnetic at all but the lowest temperatures."]}, "run_times": {"this_property": ["HSE06 single point (68 atoms, 9 k-points, spin-polarised): 93 s on 16 vCPUs (Intel Xeon).", "HSE06 DFPT permittivity and Born charges with their ground state (68 atoms, 9 k-points, further k-points of its own for the field's response, spin-polarised): 14 min on 32 vCPUs (Intel Xeon).", "Together these used 7.9 vCPU-hours."]}}